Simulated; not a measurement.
{"formula": "CaFeNiSi2", "space_group": "I-4m2", "property": "magnetic moments under pressure", "method": {"name": "r²SCAN, from cells of slightly less and more volume with the shape and atoms relaxed, at 0 K", "program": "dft", "known_error": "In our tests of r²SCAN on three strongly magnetic metals, the net moment's fall with pressure was within 12% of the measured one in two of them, but three times too small in YFe₂, and in 29 crystals whose d ln m/d ln V was 1 or more, another meta-GGA found no magnetic order in half, and typically differed by a factor of two in the rest."}, "notes": ["The remaining notes are on the crystal's structure and ground state.", "r²SCAN puts the magnetic metals Cr, Fe and Co too low in energy beside many of their compounds, so one that has been made can seem unstable, most of all where that element is among its competing phases.", "r²SCAN can give a metal moments that are too large, or that the real one lacks, and can choose the wrong order."], "values": {"log_moment_slope_with_log_volume": 2.41, "hydrostatic_bulk_modulus_GPa": 97.4}, "structure": {"cell": {"a": 3.981, "c": 9.747}, "sites": [["Ca", "2a", 0, 0, 0], ["Fe", "2c", 0, 0.5, 0.25], ["Ni", "2d", 0, 0.5, 0.75], ["Si", "4e", 0, 0, 0.3691]], "relaxed_in": "r²SCAN", "starting_structure": "a calculated one from the Alexandria database"}, "ground_state": {"method": "r²SCAN", "program": "dft", "energy_above_hull_meV_per_atom": 29, "magnetic_order": "antiferromagnetic"}, "notes_on_the_results": {"notes": ["With 2% less and more volume (steps of 0.02 in ln V), and the shape and atoms relaxed, in the same magnetic order, the pressure changes by +2.02 and −1.88 GPa, which is a bulk modulus of 97.4 GPa. Each 1% of volume changes a by 0.34% and c by 0.33%.", "The integral of the spin density's size, which is 0.51 μB per atom, changes by −5.27% when squeezed and by +4.35% when stretched, so d ln m/d ln V is 2.41."]}, "run_times": {"this_property": ["r²SCAN relaxation in a fixed cell, 8 runs (10 atoms, 588 k-points, spin-polarised): from 28 s (3 steps) to 1.8 min (2 steps) on 16 vCPUs (AMD EPYC), summing to 5.5 min."]}}